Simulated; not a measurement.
{"formula": "WO3", "space_group": "P4/ncc", "property": "orbital make-up of the electronic states", "method": {"name": "r²SCAN, with Löwdin's projections of the states", "program": "our DFT code", "known_error": "In our tests on 61 crystals, our DFT code and VASP agreed within 0.05 eV on a centre and 1 point on a share nine times in ten, but another choice of orbitals often changes a share by 10 to 60% of itself, and typically moves a centre by 0.1 eV, or by 0.3 for an early metal's d and 0.7 for a metal's p."}, "notes": ["Our DFT code projects the states on free atoms' orbitals, made orthogonal by Löwdin's method, and our own script averages over energy, so counts and shares are approximate.", "A shell's centre is the mean energy of the middle 80% of its filled states, over all its element's atoms, and its marks are the means around their 10% and 90% points. Its count includes its share of the bonds, so a formally empty shell has one too.", "What a shell has below the lowest energy that is counted, as in the 2s bands of N, O and F, is left out, so its count can be short.", "Energies are from the valence-band top, and states are counted down to −12 eV. A shell may have gaps between its marks, so its centre is a mean and needn't be a level. Weight in a distant band can pull a mark far out, and the centre too.", "The shares of the highest filled and the lowest empty state are means over any states that are degenerate with them. Those within 0.3 eV can differ, since a flatter band nearby can outweigh that state.", "The rest of the states lies in shells that aren't named, such as most elements' outer s, or in no orbital, as between the atoms. Most metals' empty p shells aren't projected on, so their neighbours' counts and shares take in part of that weight.", "These states are calculated without spin–orbit coupling, which would split W 5d.", "The remaining notes are on the crystal's structure and ground state.", "The gap in r²SCAN is typically 20 to 30% too narrow, by our tests."], "caution": "The crystal's structure or ground state is in some doubt; see the notes after the results.", "values": {"filled_shells": {"W 5d": {"electrons_per_atom": 3.0, "centre_eV": -4.29, "lower_mark_eV": -6.3, "upper_mark_eV": -2.4}, "O 2p": {"electrons_per_atom": 4.8, "centre_eV": -2.61, "lower_mark_eV": -5.6, "upper_mark_eV": -0.5}}, "shares_within_0.3_eV_of_the_valence_band_top_percent": {"O 2p": 99, "W 5d": 1, "the rest": 1}, "shares_within_0.3_eV_of_the_conduction_band_bottom_percent": {"W 5d": 93, "O 2p": 7}, "shares_of_the_highest_filled_state_percent": {"O 2p": 99, "the rest": 1}, "shares_of_the_lowest_empty_state_percent": {"W 5d": 100}}, "structure": {"origin_choice": 2, "cell": {"a": 5.221, "c": 7.946}, "sites": [["W", "4c", 0.25, 0.25, 0.2141], ["O", "4c", 0.25, 0.25, 0.4952], ["O", "8f", 0.0442, 0.9558, 0.25]], "relaxed_in": "r²SCAN", "starting_structure": "a calculated one from the Materials Project"}, "ground_state": {"method": "r²SCAN", "program": "our DFT code", "energy_above_hull_meV_per_atom": 5, "magnetic_order": "none"}, "notes_on_the_results": {"notes": ["The remaining notes are on the crystal's structure and ground state.", "The crystal lies 5 meV per atom above another structure of this formula, a measured one (COD 2106293) in space group P-1."]}, "run_times": {"this_property": ["Our DFT code, r²SCAN single point with density of states (16 atoms, 100 k-points, 847-point k-mesh for the density of states): 12 s on 16 vCPUs (Intel Xeon)."]}}